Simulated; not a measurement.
{"formula": "Fr2NaEuCl6", "space_group": "Fm-3m", "property": "band gap", "method": {"name": "HSE06, without phonons or spin–orbit coupling", "program": "dft", "known_error": "We have no test on trivalent europium, whose empty 4f level may set the gap, and in our tests on three chalcogenides of divalent europium, whose gaps start from 4f levels, HSE06 was 1 to 1.5 eV narrower than the measured gap."}, "notes": ["The least direct gap is taken within one spin.", "Spin–orbit coupling, which is left out, splits a partly filled f shell, and may change this gap markedly.", "The remaining notes are on the crystal's structure and ground state.", "Nearly all the compounds of Fr from which the hull is built are copies of like elements' compounds, so a missing competing phase is likelier than usual.", "r²SCAN puts Eu's filled 4f levels too high, which narrows the gap of a compound of divalent Eu or closes it, and its volume can be 5% too small. It also binds trivalent Eu too weakly, by about 0.6 eV for each Eu atom beyond its usual error, in our test against measurement.", "r²SCAN+rVV10 can choose the wrong magnetic order, or give one to a crystal that really has none."], "caution": "The crystal's structure or ground state is in some doubt; see the notes after the results.", "structure": {"cell": {"a": 10.779}, "sites": [["Fr", "8c", 0.25, 0.25, 0.25], ["Na", "4a", 0, 0, 0], ["Eu", "4b", 0.5, 0.5, 0.5], ["Cl", "24e", 0.2521, 0, 0]], "relaxed_in": "r²SCAN+rVV10", "starting_structure": "a guess, made by putting other elements into another crystal's structure, with its cell estimated from like compounds, by learned potentials and a fit to DFT's volumes"}, "values": {"band_gap_eV": 2.51, "gap_type": "indirect", "valence_top_at": "Γ", "conduction_bottom_at": "L", "least_direct_gap_eV": 2.57, "least_direct_gap_at": "X", "band_gap_with_spin_orbit_eV": null}, "ground_state": {"method": "r²SCAN+rVV10", "program": "dft", "energy_above_hull_meV_per_atom": 0, "band_gap_eV": 0.4, "band_gap_with_spin_orbit_eV": 0.37, "magnetic_order": "ferromagnetic", "kind_of_order_is_decided_in_this_method": false}, "notes_on_the_results": {"notes": ["Both edges belong to the majority spin.", "HSE06 with spin–orbit coupling isn't set up here for magnets. The change that the coupling makes in r²SCAN+rVV10 would leave a gap of 2.49 eV, but what it does to this partly filled shell there needn't hold in HSE06.", "The remaining notes are on the crystal's structure and ground state.", "Its Eu has a moment of about 6 μB, which marks it as trivalent, or nearly so. The real trivalent ion has no moment in its ground state, since its orbital moment, which is left out here, cancels its spin. r²SCAN+rVV10 also puts its one empty majority-spin 4f level at or just above the Fermi level, which closes any real gap or makes it far too narrow.", "The magnetic order is undecided, since the lowest states are too close to rank with confidence. The spins lie 7.6 Å or more apart and hardly couple, so they would be paramagnetic at all but the lowest temperatures.", "A distortion to a lower symmetry strains the crystal by up to 0.8% and shifts atoms by up to 0.01 Å, which is averaged out in the structure that is given."]}, "run_times": {"this_property": ["HSE06 single point with band energies (10 atoms, 3×3×3 k-mesh, bands at 3 k-points, spin-polarised): 35 s on 32 vCPUs (Intel Xeon)."]}}